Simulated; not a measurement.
{"formula": "NaBiTeS", "space_group": "R3m", "property": "band gap", "method": {"name": "HSE06, without phonons or spin–orbit coupling, but for the values that name the coupling", "program": "dft", "known_error": "In our tests on 56 compounds of Tl, Pb or Bi, HSE06 without spin–orbit coupling missed the measured gap by 0.5 eV on average, and was usually too wide."}, "notes": ["HSE06's band edges were sought on its k-mesh, at points where the ground state's bands lie at or near their edges, and where its own levels pointed to a narrower gap. So a place that symmetry doesn't fix is usually taken from those bands, and is only rough.", "The change that spin–orbit coupling makes to the gap is from HSE06 made self-consistent with it.", "The gap with the coupling is the one to compare with measurement.", "In our tests on 16 gaps under 4 eV, HSE06 with the coupling was 0.2 eV narrower than measured on average, and it can be 1 eV narrower in an ionic crystal.", "Coordinates of k are in the reciprocal axes of the conventional cell."], "structure": {"cell": {"a": 4.234, "c": 21.397}, "sites": [["Na", "3a", 0, 0, 0], ["Bi", "3a", 0, 0, 0.4776], ["Te", "3a", 0, 0, 0.232], ["S", "3a", 0, 0, 0.7382]], "relaxed_in": "r²SCAN+rVV10", "starting_structure": "a calculated one from the Open Quantum Materials Database"}, "values": {"band_gap_eV": 2.02, "gap_type": "indirect", "valence_top_at": "near k = (0.17, 0.17, 0)", "conduction_bottom_at": "zone-boundary point k = (0, 0, 1.5)", "least_direct_gap_eV": 2.12, "least_direct_gap_at": "zone-boundary point k = (0, 0, 1.5)", "band_gap_with_spin_orbit_eV": 1.08, "gap_type_with_spin_orbit": "direct, or nearly so", "least_direct_gap_with_spin_orbit_eV": 1.08}, "ground_state": {"method": "r²SCAN+rVV10", "program": "dft", "energy_above_hull_meV_per_atom": 20, "band_gap_eV": 1.76, "band_gap_with_spin_orbit_eV": 0.91, "magnetic_order": "none"}, "run_times": {"this_property": ["HSE06 single point with band energies, 3 runs (4 atoms): from 9 s (32 k-points, bands at 1 k-point) to 14 s (108 k-points, bands at 1 k-point) on 16 vCPUs (Intel Xeon), summing to 37 s.", "HSE06+SOC single point with band energies (4 atoms, 32 k-points, bands at 1 k-point): 41 s on 16 vCPUs (Intel Xeon).", "Together these used 21 vCPU-minutes."]}}